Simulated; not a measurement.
{"formula": "C12H8O14Sr2", "space_group": "P-1", "property": "electric field gradients and quadrupole couplings", "method": {"name": "r²SCAN+rVV10", "program": "dft", "known_error": "In our tests on 74 crystals, 83 quadrupole couplings of various elements lay typically 10% from the measured ones, and within 25% four times in five, though small ones can be far off."}, "notes": ["The gradients are for atoms at rest. Vzz is the tensor's principal value of largest size. A coupling is the size of eQVzz/h, for the isotope's tabulated quadrupole moment Q (Stone, IAEA, INDC(NDS)-0833, 2021). A site's number counts its element's sites in the structure's order.", "Our tests had no ²H. Where water or a CH₃, NH₃ or NH₄ group turns, a measured coupling is an average, and can be far smaller.", "The remaining notes are on the crystal's structure and ground state.", "The gap in r²SCAN+rVV10 is typically 20 to 30% too narrow, by our tests."], "caution": "Some of these results are doubtful; see the notes after them.", "values": {"sites": {"Sr": {"Vzz_1e21_V_per_m2": -3.67, "asymmetry": 0.48, "isotope": "87Sr", "quadrupole_coupling_size_MHz": 27.1, "highest_NQR_line_MHz": 4.43}, "H1": {"Vzz_1e21_V_per_m2": 1.85, "asymmetry": 0.16, "isotope": "2H", "quadrupole_coupling_size_MHz": 0.128, "highest_NQR_line_MHz": 0.101}, "H2": {"Vzz_1e21_V_per_m2": 3.42, "asymmetry": 0.13, "isotope": "2H", "quadrupole_coupling_size_MHz": 0.236, "highest_NQR_line_MHz": 0.185}, "H3": {"Vzz_1e21_V_per_m2": 3.95, "asymmetry": 0.13, "isotope": "2H", "quadrupole_coupling_size_MHz": 0.273, "highest_NQR_line_MHz": 0.213}, "H4": {"Vzz_1e21_V_per_m2": 2.81, "asymmetry": 0.07, "isotope": "2H", "quadrupole_coupling_size_MHz": 0.194, "highest_NQR_line_MHz": 0.149}, "C1": {"Vzz_1e21_V_per_m2": 3.74, "asymmetry": 0.3}, "C2": {"Vzz_1e21_V_per_m2": 3.72, "asymmetry": 0.76}, "C3": {"Vzz_1e21_V_per_m2": 3.71, "asymmetry": 0.13}, "C4": {"Vzz_1e21_V_per_m2": 2.05, "asymmetry": 0.59}, "C5": {"Vzz_1e21_V_per_m2": 2.92, "asymmetry": 0.18}, "C6": {"Vzz_1e21_V_per_m2": 3.04, "asymmetry": 0.12}, "O1": {"Vzz_1e21_V_per_m2": -13.0, "asymmetry": 0.32, "Vzz_axis": "at 90° to its shortest bond (to C)", "isotope": "17O", "quadrupole_coupling_size_MHz": 8.06, "highest_NQR_line_MHz": 2.37}, "O2": {"Vzz_1e21_V_per_m2": -11.5, "asymmetry": 0.77, "Vzz_axis": "at 87° to its shortest bond (to C)", "isotope": "17O", "quadrupole_coupling_size_MHz": 7.09, "highest_NQR_line_MHz": 1.95}, "O3": {"Vzz_1e21_V_per_m2": -12.0, "asymmetry": 0.58, "Vzz_axis": "at 89° to its shortest bond (to C)", "isotope": "17O", "quadrupole_coupling_size_MHz": 7.43, "highest_NQR_line_MHz": 2.11}, "O4": {"Vzz_1e21_V_per_m2": 12.0, "asymmetry": 0.3, "Vzz_axis": "at 49° to the line to its nearest atom, an H", "isotope": "17O", "quadrupole_coupling_size_MHz": 7.42, "highest_NQR_line_MHz": 2.19}, "O5": {"Vzz_1e21_V_per_m2": -14.1, "asymmetry": 0.84, "Vzz_axis": "at 90° to the line to its nearest atom, an H", "isotope": "17O", "quadrupole_coupling_size_MHz": 8.75, "highest_NQR_line_MHz": 2.38}, "O6": {"Vzz_1e21_V_per_m2": -14.2, "asymmetry": 0.26, "Vzz_axis": "at 90° to its shortest bond (to C)", "isotope": "17O", "quadrupole_coupling_size_MHz": 8.77, "highest_NQR_line_MHz": 2.6}, "O7": {"Vzz_1e21_V_per_m2": -12.3, "asymmetry": 0.52, "Vzz_axis": "at 89° to its shortest bond (to C)", "isotope": "17O", "quadrupole_coupling_size_MHz": 7.6, "highest_NQR_line_MHz": 2.17}}}, "structure": {"cell": {"a": 7.002, "b": 7.718, "c": 7.965, "alpha": 99.12, "beta": 107.92, "gamma": 103.03}, "sites": [["Sr", "2i", 0.1628, 0.3507, 0.3682], ["H", "2i", 0.1208, 0.9075, 0.3912], ["H", "2i", 0.158, 0.6646, 0.1381], ["H", "2i", 0.385, 0.6879, 0.2752], ["H", "2i", 0.4414, 0.2899, 0.9362], ["C", "2i", 0.027, 0.9333, 0.0616], ["C", "2i", 0.291, 0.0291, 0.6392], ["C", "2i", 0.3515, 0.6638, 0.7122], ["C", "2i", 0.3948, 0.0065, 0.8232], ["C", "2i", 0.4246, 0.8401, 0.857], ["C", "2i", 0.4693, 0.1636, 0.9659], ["O", "2i", 0.0195, 0.7768, 0.9857], ["O", "2i", 0.0745, -0.0023, 0.2303], ["O", "2i", 0.1715, 0.5582, 0.6776], ["O", "2i", 0.1631, 0.8791, 0.5174], ["O", "2i", 0.2401, 0.6125, 0.2293], ["O", "2i", 0.3261, 0.1811, 0.6063], ["O", "2i", 0.4767, 0.629, 0.638]], "relaxed_in": "r²SCAN+rVV10", "starting_structure": "a measured one from the Crystallography Open Database"}, "ground_state": {"method": "r²SCAN+rVV10", "program": "dft", "energy_above_hull_meV_per_atom": 104, "magnetic_order": "none"}, "notes_on_the_results": {"notes": ["By Löwdin's projections, O1's p orbital along the axis of Vzz holds 1.80 electrons, and the two across it 1.49 each on average; O5's p orbital along the axis of Vzz holds 1.94 electrons, and the two across it 1.56 each on average; O6's p orbital along the axis of Vzz holds 1.81 electrons, and the two across it 1.48 each on average. These counts move charge from anions to cations, so they compare only between sites with like neighbours, and to about 0.03 electron. In our tests such counts followed large changes of a gradient, but not always those of about 10%.", "Where the asymmetry is near 1, Vzz's sign and axis say little."]}, "run_times": {"this_property": ["r²SCAN+rVV10 single point with electric field gradients (36 atoms, 96 k-points): 17 s on 16 vCPUs (AMD EPYC).", "r²SCAN+rVV10 single point (36 atoms, 96 k-points): 24 s on 16 vCPUs (AMD EPYC).", "Together these used 11 vCPU-minutes."]}}